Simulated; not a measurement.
{"formula": "Sr3NiIrO6", "space_group": "R-3c", "property": "band gap", "method": {"name": "HSE06, without phonons or spin–orbit coupling", "program": "The DFT code (and the DFT code for the ground state's spin–orbit coupling)", "known_error": "In our tests on 44 magnetic insulators of 3d metals, HSE06 missed the measured gap, mostly an edge of absorption, by 0.7 eV on average, and was usually too wide."}, "notes": ["The least direct gap is taken within one spin.", "HSE06's band edges were sought on its k-mesh, at points where the ground state's bands lie at or near their edges, and where its own levels pointed to a narrower gap. So a place that symmetry doesn't fix is usually taken from those bands, and is only rough.", "HSE06 with spin–orbit coupling isn't set up here for magnets.", "Spin–orbit coupling, which is left out, may change this gap.", "An atomic sphere holds only a third to three quarters of a 4d or 5d ion's spin.", "Coordinates of k are in the reciprocal axes of the conventional cell.", "The remaining notes are on the crystal's structure and ground state.", "The ground state's two gaps alone don't show whether spin–orbit coupling has inverted the bands.", "The magnetic orders were compared without spin–orbit coupling, which is strong on Ir, and can change which is lowest.", "r²SCAN+U can choose the wrong magnetic order, or give one to a crystal that really has none."], "caution": "Some of these results are doubtful; see the notes after them.", "structure": {"cell": {"a": 9.587, "c": 11.201}, "sites": [["Sr", "18e", 0.3641, 0, 0.25], ["Ni", "6a", 0, 0, 0.25], ["Ir", "6b", 0, 0, 0], ["O", "36f", 0.0247, 0.1734, 0.3856]], "relaxed_in": "r²SCAN+U (U = 2.4 eV on Ni)", "starting_structure": "a calculated one from the Materials Project"}, "values": {"band_gap_eV": 1.36, "gap_type": "indirect", "valence_top_at": "zone-boundary point k = (0.5, 0.5, 0)", "conduction_bottom_at": "near k = (0.16, 0, 0.54)", "least_direct_gap_eV": 1.46, "least_direct_gap_at": "zone-boundary point k = (0.5, 0.5, 0)", "band_gap_with_spin_orbit_eV": null, "sizes_of_the_largest_moments_within_atomic_spheres_μB": {"Ni": 1.69, "Ir": 0.5}}, "measured": ["Measured: ordered moment 1.5 μB (rhombohedral chain structure (K4CdCl6-type), for Ni, 2 K, neutron powder diffraction).", "Measured: ordered moment 0.5 μB (rhombohedral chain structure (K4CdCl6-type), for Ir, 2 K, neutron powder diffraction)."], "ground_state": {"method": "r²SCAN+U", "program": "The DFT code, and the DFT code for spin–orbit coupling, in r²SCAN's locally collinear form", "energy_above_hull_meV_per_atom": 10, "band_gap_eV": 0.1, "band_gap_with_spin_orbit_eV": 0.38, "magnetic_order": "ferrimagnetic", "kind_of_order_is_decided_in_this_method": false}, "notes_on_the_results": {"notes": ["Both edges belong to the majority spin.", "HSE06 can hold up moments and open a false gap in a compound of a 4d or 5d metal that is really a metal, as many ruthenates and molybdates are.", "The remaining notes are on the crystal's structure and ground state.", "A distortion to a lower symmetry strains the crystal by up to 1.0% and shifts atoms by up to 0.06 Å, which is averaged out in the structure that is given.", "That build's U acts on slightly different orbitals, and its runs started from the ground state's moments, but not from its filling of the orbitals. The two runs' gaps are 0.38 eV with the coupling and 0.11 eV without it. The gap with the coupling is given as it stands, so its difference from the ground state's own gap includes the change of PAW data. With the coupling, single spins ended up to 77° from their starting order and axis, so its changes include that. The spins' common axis was held where it started, and another may be lower in energy.", "With spin–orbit coupling, Ir's spin density can point many ways within each atom, and r²SCAN has no unique form for that. The run with it takes the locally collinear form, which follows the spin's direction at each point. The gap and Ir's spin can depend strongly on that choice, and on the code. The projected form, which is the DFT code's default and takes only the spin along one axis, tends to give narrower gaps, and the multicollinear form wider ones. None is known to be the most accurate.", "The magnetic order is undecided, since the lowest states are too close to rank with confidence."]}, "run_times": {"this_property": ["HSE06 single point with band energies, 2 runs (22 atoms, 30 k-points, spin-polarised): 86 s (bands at 3 k-points) and 92 s (bands at 5 k-points) on 16 vCPUs (AMD EPYC)."]}}